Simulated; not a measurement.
{"material": "TaSi₂ on InP(001)", "family": "semiconductors under one contact", "design": {"semiconductor": "InP", "face": "(001)", "contact": "TaSi2"}, "name": "TaSi₂ on InP(001)", "semiconductor": "InP", "semiconductor_face": "(001)", "contact": "TaSi2", "contact_structure": "CrSi₂ type", "contact_space_group": "P6_222", "spin": "none, so any magnetic order is left out", "terminating_element": null, "segregated_element": null, "method": "Periodic cells of alternating semiconductor and contact, each with two interfaces and its own orientation of the contact, which takes the strain. The learned potential PET-MAD chose each cell's endings and arrangement. Our DFT code then relaxed all but the semiconductor's middle in r²SCAN (PAW, 480 eV). A barrier joins r²SCAN's Fermi level to the bulk's HSE06 band edges through the electrostatic potential in that middle, with spin–orbit coupling in the valence edge. It and the interface energy are means of the cell's two interfaces. The interface energy is against the bulk semiconductor and the strained contact, whose strain energy is the learned potential's, at the chemical potentials given, which are in the middle of any range that is left free, and against the pure element for any added atoms. That with no reservoir has each cell at the potentials that favour it least, of those that the two crystals allow. A relaxation has settled once its forces are under 0.12 eV/Å and the next step promises under 0.03 eV, or once they are under 0.35 eV/Å and two steps have gained under 0.03 eV.", "check_against_measurements": {"summary": "The calculated electron barriers were compared with 84 published values, for cleanly laid metals and a few silicides on 16 semiconductors, and their difference between two semiconductors under one contact was 0.42 eV off (root mean square), or 0.38 eV without two partly finished cases. Diamond, SiC, GaN and ZnO were then set aside, as their barriers had been 0.6 to 1.2 eV off in separate checks of changing the contact, and on the other eleven it was 0.30 eV off, against 0.58 eV for predicting none, with barriers that were 0.16 eV too low on average, and nearly 0.4 eV on ZnS, ZnTe and CdTe. The difference between two contacts on one III–V crystal was worse than predicting none, and so was that between two nitrides or other such compounds on Si or Ge. On Ge, counting a later comparison, six of the seven contacts that were calculated under 0.35 eV measure 0.49 to 0.60. The ordered alloys, InAs, GaSb, AlSb, AlP, BP, BAs, BeTe, CdSe, the polar faces of CdS, compound contacts on any of these but Si and Ge, hole barriers, interface energies and the effect of changing the face are unchecked.", "properties": {"electron barrier": {"bar": "missed, with an error in a change of 0.42 eV, against a bar of 0.40 and 1.50 for predicting no change, once two partly finished cases are counted", "least_change_taken_as_resolved": "0.45 eV"}}, "failed": {"a barrier's change between two contacts on one III–V crystal": "an error in a change of 0.22 eV, against a bar of 0.40 and 0.17 for predicting no change", "a barrier's change between two nitrides or other such compounds on Si or Ge": "an error in a change of 0.36 eV, against a bar of 0.40 and 0.26 for predicting no change"}}, "notes": ["with one cell, the barrier is that of the arrangement found, and another search could give a different one", "every interface is clean and at 0 K; the search lets the outer 3 to 4 Å of each crystal mix, which for a reactive metal can take up most or all of the contact, as that may be only 11 Å thick", "the search is short and can miss the lowest arrangement, and the barriers have no image lowering or band bending", "the k-mesh is shifted to leave out the zone's centre, so states at a band's very edge aren't sampled; a negative barrier means that the Fermi level lies in the band, and its size is rough", "VASP supplied the band edges' small steps from the k-mesh to the true extrema, and the spin–orbit shift"], "caution": "Some of these results are doubtful; see the notes after them.", "electron_barrier_eV": 0.39, "hole_barrier_eV": 0.95, "hse06_band_gap_eV": 1.34, "interface_energy_J_per_m2": 1.41, "interface_energy_with_no_reservoir_J_per_m2": 1.63, "values_are": "means over the cells", "cells_without_a_result": 0, "barrier_standard_error_eV": 0.23, "barrier_standard_error_is": "from the difference between a cell's two interfaces", "chemical_potentials_against_the_elements_eV": {"In": -0.38, "P": -0.38, "Ta": -0.69, "Si": -0.35}, "cells": [{"contact_face": "(0001)", "contact_strains_percent": [4.8, 0.9], "area_angstrom2": 104.6, "formula": "In48P54Si78Ta40", "electron_barrier_eV": 0.39, "hole_barrier_eV": 0.95, "interface_energy_J_per_m2": 1.41, "rough_electron_barriers_at_the_semiconductors_upper_and_lower_faces_from_the_field_in_its_middle_eV": [0.62, 0.16], "k_mesh": [4, 2, 1], "largest_force_eV_per_angstrom": 0.064, "relaxation_settled": true, "thickest_mixed_layer_angstrom": 0.1, "contact_atoms": 118, "contact_atoms_over_3.6_angstrom_from_the_semiconductors": 83, "structure_from_the_learned_potential": {"lattice_angstrom": [[-8.349, 0.0, 0.0], [-4.174, -12.523, 0.0], [0.062, 1.796, 42.114]], "species": ["Si", "Si", "Si", "Si", "Si", "Si", "Ta", "Ta", "Ta", "Si", "Si", "Si", "Si", "Ta", "Ta", "Ta", "Ta", "Ta", "Ta", "Si", "Si", "Si", "Si", "Si", "Si", "Ta", "Si", "Si", "Si", "Si", "P", "P", "P", "P", "P", "P", "P", "In", "In", "In", "In", "In", "In", "P", "P", "P", "P", "P", "P", "In", "In", "In", "In", "In", "In", "P", "P", "P", "P", "P", "P", "In", "In", "In", "In", "In", "In", "P", "P", "P", "P", "P", "P", "In", "In", "In", "In", "In", "In", "P", "P", "P", "P", "P", "P", "In", "In", "In", "In", "In", "In", "P", "P", "P", "P", "P", "P", "In", "In", "In", "In", "In", "In", "P", "P", "P", "P", "P", "P", "In", "In", "In", "In", "In", "In", "P", "P", "P", "P", "P", "P", "In", "In", "In", "In", "In", "In", "P", "P", "P", "Si", "Si", "Si", "Si", "Ta", "P", "P", "Ta", "Ta", "Ta", "Si", "Si", "Si", "Si", "Ta", "Ta", "Si", "Si", "Si", "Si", "Ta", "Si", "Si", "Ta", "Ta", "Si", "Si", "Si", "Si", "Ta", "Si", "Si", "Si", "Si", "Si", "Ta", "Ta", "Ta", "Ta", "Ta", "Si", "Si", "Si", "Si", "Si", "Ta", "Ta", "Ta", "Ta", "Ta", "Si", "Si", "Si", "Si", "Si", "Si", "Si", "Si", "Si", "Si", "Si", "Si", "Si", "Si", "Si", "Si", "Si", "Si", "Si", "Si", "Ta", "Ta", "Ta", "Ta", "Ta", "Si", "Si", "Si", "Si", "Si", "Ta", "Ta", "Ta", "Ta", "Ta", "Si", "Si", "Si", "Si", "Si"], "cartesian_positions_angstrom": [[-1.48, -1.784, -16.189], [-6.988, -1.642, -16.181], [-9.821, -6.784, -16.174], [-5.613, -4.298, -16.177], [-2.839, -4.131, -16.174], [-6.974, -6.647, -16.171], [-4.232, -1.708, -16.144], [-8.403, -4.213, -16.145], [-4.23, -6.726, -16.134], [-9.835, -11.785, -16.131], [-11.144, -9.168, -16.13], [-5.674, -9.301, -16.131], [-6.968, -11.656, -16.127], [-8.394, -9.236, -16.105], [-4.231, -11.721, -16.103], [-8.41, -1.679, -14.066], [-8.401, -6.745, -14.054], [-4.233, -9.195, -14.019], [-8.41, -11.794, -14.006], [-5.734, -1.709, -13.979], [-2.729, -1.702, -13.976], [-6.892, -4.205, -13.975], [-1.557, -4.216, -13.971], [-2.738, -6.723, -13.951], [-5.713, -6.732, -13.951], [-4.228, -4.197, -13.949], [-9.846, -9.199, -13.925], [-5.685, -11.796, -13.922], [-11.156, -11.769, -13.848], [-6.98, -9.158, -13.841], [-8.393, -4.187, -12.285], [-4.219, -2.25, -12.134], [-4.203, -6.053, -12.109], [-8.293, -10.304, -12.034], [-4.102, -10.625, -12.017], [-8.386, -2.111, -11.557], [-8.376, -6.269, -11.554], [-6.224, -10.492, -10.464], [-10.396, -10.397, -10.452], [-2.276, -2.096, -10.301], [-2.264, -6.257, -10.296], [-6.146, -2.081, -10.298], [-6.138, -6.272, -10.297], [-6.196, -8.413, -8.907], [-10.374, -12.473, -8.896], [-10.476, -8.371, -8.874], [-6.308, -12.511, -8.873], [-6.212, -4.176, -8.821], [-2.162, -4.175, -8.812], [-8.33, -8.329, -7.45], [-8.359, -4.174, -7.4], [-4.173, -8.4, -7.354], [-4.188, -4.177, -7.289], [-4.176, 0.046, -7.348], [0.012, -0.022, -7.447], [-8.346, -6.266, -5.933], [-8.346, -2.086, -5.931], [-4.175, -6.299, -5.893], [-4.175, -2.057, -5.891], [-8.347, -10.386, -5.914], [-4.173, -10.489, -5.913], [-6.262, -10.436, -4.428], [-6.262, -6.262, -4.428], [-10.436, -10.436, -4.428], [-2.087, -6.262, -4.428], [-2.087, -2.087, -4.428], [-6.262, -2.087, -4.428], [-6.262, -8.349, -2.952], [-6.262, -4.174, -2.952], [-10.436, -8.349, -2.952], [-2.087, -4.174, -2.952], [-6.262, -12.524, -2.952], [-10.436, -12.524, -2.952], [0.0, 0.0, -1.476], [-4.174, -8.349, -1.476], [-4.174, 0.0, -1.476], [-8.349, -8.349, -1.476], [-8.349, -4.174, -1.476], [-4.174, -4.174, -1.476], [-4.174, -10.436, 0.0], [-4.174, -6.262, 0.0], [-8.349, -10.436, 0.0], [-8.349, -6.262, 0.0], [-8.349, -2.087, 0.0], [-4.174, -2.087, 0.0], [-6.262, -2.087, 1.476], [-10.436, -10.436, 1.476], [-2.087, -2.087, 1.476], [-6.262, -10.436, 1.476], [-6.262, -6.262, 1.476], [-2.087, -6.262, 1.476], [-10.436, -12.524, 2.952], [-10.436, -8.349, 2.952], [-6.262, -12.524, 2.952], [-6.262, -8.349, 2.952], [-6.262, -4.174, 2.952], [-2.087, -4.174, 2.952], [-4.174, -4.174, 4.428], [-4.174, 0.0, 4.428], [-8.349, -4.174, 4.428], [0.0, 0.0, 4.428], [-4.174, -8.349, 4.428], [-8.349, -8.349, 4.428], [-4.174, -2.079, 5.895], [-8.349, -10.452, 5.912], [-8.353, -2.087, 5.848], [-4.174, -10.449, 5.904], [-4.172, -6.245, 5.926], [-8.349, -6.263, 5.949], [-2.105, -6.238, 7.449], [-2.06, -2.07, 7.328], [-6.243, -6.236, 7.444], [-6.293, -2.065, 7.319], [-10.432, -10.451, 7.395], [-6.266, -10.457, 7.396], [-6.189, -8.38, 8.865], [-10.511, -8.379, 8.871], [-6.299, -4.075, 8.88], [-2.05, -4.081, 8.887], [-6.33, -0.043, 8.885], [-2.04, -0.047, 8.893], [-4.192, -0.566, 10.216], [-8.348, -8.211, 10.268], [-4.179, -3.805, 10.352], [-8.35, -3.483, 10.372], [-4.18, -9.055, 10.395], [-8.358, -0.35, 10.534], [-8.341, -10.674, 11.331], [-6.163, -6.122, 11.566], [-2.179, -6.126, 11.607], [-9.766, -9.85, 12.941], [-6.92, -9.85, 12.954], [-2.759, -2.44, 12.948], [-5.585, -2.438, 12.955], [-8.338, -2.261, 13.007], [-11.034, -12.413, 13.007], [-5.658, -12.355, 13.011], [-4.171, -4.825, 13.052], [-8.342, -7.42, 13.059], [-4.18, -10.065, 13.061], [-6.941, -4.655, 13.066], [-9.749, -4.61, 13.066], [-2.753, -7.704, 13.077], [-5.582, -7.654, 13.076], [-4.175, -0.004, 13.101], [-4.17, -12.431, 15.13], [-6.915, -2.49, 15.175], [-2.756, -4.986, 15.181], [-1.421, -2.342, 15.175], [-9.762, -7.34, 15.189], [-4.167, -2.41, 15.184], [-5.58, -4.851, 15.185], [-6.936, -7.488, 15.195], [-8.352, -9.926, 15.199], [-8.349, -4.918, 15.209], [-11.094, -10.018, 15.214], [-6.924, -12.516, 15.216], [-5.596, -9.829, 15.218], [-9.762, -12.337, 15.218], [-4.166, -7.423, 15.225], [-0.741, -1.158, 17.319], [-9.086, -11.182, 17.352], [-4.909, -8.683, 17.35], [-9.089, -6.166, 17.35], [-4.915, -3.663, 17.339], [-6.26, -1.171, 17.336], [-6.262, -11.185, 17.337], [-10.429, -8.676, 17.34], [-6.257, -6.171, 17.336], [-2.077, -3.668, 17.33], [-3.433, -1.171, 17.349], [-11.787, -11.196, 17.336], [-7.601, -8.681, 17.348], [-3.422, -6.168, 17.35], [-7.59, -3.658, 17.338], [-8.344, -2.413, 19.481], [-8.347, -12.438, 19.492], [-4.172, -9.935, 19.486], [-8.346, -7.426, 19.491], [-4.169, -4.92, 19.487], [-5.586, -2.48, 19.495], [-5.59, -12.504, 19.489], [-9.771, -9.995, 19.503], [-5.592, -7.487, 19.501], [-9.763, -4.982, 19.498], [-11.096, -12.369, 19.496], [-6.924, -9.867, 19.502], [-2.747, -7.361, 19.501], [-6.922, -4.852, 19.499], [-2.742, -2.352, 19.496], [-9.767, -12.359, 21.667], [-5.588, -9.855, 21.662], [-9.764, -7.358, 21.669], [-5.589, -4.856, 21.659], [-1.415, -2.35, 21.656], [-6.918, -2.487, 21.656], [-6.918, -12.501, 21.659], [-11.097, -9.996, 21.668], [-6.922, -7.5, 21.665], [-2.744, -4.999, 21.666], [-4.167, -2.419, 21.67], [-4.17, -12.432, 21.672], [-8.345, -9.93, 21.678], [-4.168, -7.428, 21.678], [-8.342, -4.926, 21.675], [-0.736, -1.175, 23.81], [-9.091, -11.172, 23.837], [-4.918, -8.68, 23.841], [-9.073, -6.193, 23.833], [-4.901, -3.682, 23.814], [-6.255, -1.166, 23.804], [-6.263, -11.179, 23.806], [-10.428, -8.682, 23.824], [-6.247, -6.182, 23.808], [-2.079, -3.676, 23.806], [-3.431, -1.158, 23.812], [-11.786, -11.162, 23.828], [-7.591, -8.679, 23.837], [-3.42, -6.183, 23.838], [-7.595, -3.664, 23.817]]}, "structure_relaxed_in_r2scan": {"lattice_angstrom": [[-8.349, 0.0, 0.0], [-4.174, -12.523, 0.0], [0.015, 1.764, 42.12]], "species": ["Si", "Si", "Si", "Si", "Si", "Si", "Ta", "Ta", "Ta", "Si", "Si", "Si", "Si", "Ta", "Ta", "Ta", "Ta", "Ta", "Ta", "Si", "Si", "Si", "Si", "Si", "Si", "Ta", "Si", "Si", "Si", "Si", "P", "P", "P", "P", "P", "P", "P", "In", "In", "In", "In", "In", "In", "P", "P", "P", "P", "P", "P", "In", "In", "In", "In", "In", "In", "P", "P", "P", "P", "P", "P", "In", "In", "In", "In", "In", "In", "P", "P", "P", "P", "P", "P", "In", "In", "In", "In", "In", "In", "P", "P", "P", "P", "P", "P", "In", "In", "In", "In", "In", "In", "P", "P", "P", "P", "P", "P", "In", "In", "In", "In", "In", "In", "P", "P", "P", "P", "P", "P", "In", "In", "In", "In", "In", "In", "P", "P", "P", "P", "P", "P", "In", "In", "In", "In", "In", "In", "P", "P", "P", "Si", "Si", "Si", "Si", "Ta", "P", "P", "Ta", "Ta", "Ta", "Si", "Si", "Si", "Si", "Ta", "Ta", "Si", "Si", "Si", "Si", "Ta", "Si", "Si", "Ta", "Ta", "Si", "Si", "Si", "Si", "Ta", "Si", "Si", "Si", "Si", "Si", "Ta", "Ta", "Ta", "Ta", "Ta", "Si", "Si", "Si", "Si", "Si", "Ta", "Ta", "Ta", "Ta", "Ta", "Si", "Si", "Si", "Si", "Si", "Si", "Si", "Si", "Si", "Si", "Si", "Si", "Si", "Si", "Si", "Si", "Si", "Si", "Si", "Si", "Ta", "Ta", "Ta", "Ta", "Ta", "Si", "Si", "Si", "Si", "Si", "Ta", "Ta", "Ta", "Ta", "Ta", "Si", "Si", "Si", "Si", "Si"], "cartesian_positions_angstrom": [[-1.427, -1.788, -16.194], [-6.934, -1.598, -16.188], [-9.78, -6.783, -16.188], [-5.578, -4.275, -16.175], [-2.788, -4.115, -16.176], [-6.938, -6.599, -16.191], [-4.188, -1.733, -16.15], [-8.357, -4.194, -16.154], [-4.178, -6.656, -16.146], [-9.791, -11.797, -16.088], [-11.096, -9.117, -16.093], [-5.623, -9.314, -16.068], [-6.918, -11.6, -16.062], [-8.357, -9.186, -16.089], [-4.182, -11.715, -16.088], [-8.356, -1.718, -14.089], [-8.358, -6.678, -14.088], [-4.172, -9.043, -13.941], [-8.366, -11.883, -13.931], [-5.708, -1.783, -14.007], [-2.657, -1.749, -14.0], [-6.838, -4.154, -13.976], [-1.525, -4.226, -13.977], [-2.662, -6.612, -13.999], [-5.707, -6.652, -13.992], [-4.183, -4.195, -14.01], [-9.776, -9.106, -13.856], [-5.642, -11.961, -13.839], [-11.115, -11.8, -13.853], [-6.9, -8.96, -13.832], [-8.356, -4.174, -12.305], [-4.168, -2.02, -12.113], [-4.193, -6.292, -12.115], [-8.346, -10.193, -12.081], [-4.184, -10.711, -12.074], [-8.345, -2.133, -11.511], [-8.361, -6.221, -11.517], [-6.266, -10.444, -10.452], [-10.442, -10.439, -10.46], [-2.24, -2.061, -10.295], [-2.257, -6.298, -10.306], [-6.106, -2.053, -10.294], [-6.114, -6.293, -10.304], [-6.215, -8.401, -8.881], [-10.386, -12.471, -8.872], [-10.489, -8.402, -8.879], [-6.312, -12.479, -8.872], [-6.181, -4.176, -8.859], [-2.172, -4.181, -8.858], [-8.351, -8.334, -7.439], [-8.351, -4.176, -7.454], [-4.178, -8.402, -7.348], [-4.176, -4.177, -7.303], [-4.175, 0.05, -7.341], [0.0, -0.018, -7.434], [-8.349, -6.254, -5.943], [-8.35, -2.1, -5.941], [-4.175, -6.295, -5.892], [-4.175, -2.06, -5.891], [-8.35, -10.386, -5.899], [-4.175, -10.486, -5.899], [-6.262, -10.436, -4.428], [-6.262, -6.262, -4.428], [-10.436, -10.436, -4.428], [-2.087, -6.262, -4.428], [-2.087, -2.087, -4.428], [-6.262, -2.087, -4.428], [-6.262, -8.349, -2.952], [-6.262, -4.174, -2.952], [-10.436, -8.349, -2.952], [-2.087, -4.174, -2.952], [-6.262, -12.524, -2.952], [-10.436, -12.524, -2.952], [0.0, 0.0, -1.476], [-4.174, -8.349, -1.476], [-4.174, 0.0, -1.476], [-8.349, -8.349, -1.476], [-8.349, -4.174, -1.476], [-4.174, -4.174, -1.476], [-4.174, -10.436, 0.0], [-4.174, -6.262, 0.0], [-8.349, -10.436, 0.0], [-8.349, -6.262, 0.0], [-8.349, -2.087, 0.0], [-4.174, -2.087, 0.0], [-6.262, -2.087, 1.476], [-10.436, -10.436, 1.476], [-2.087, -2.087, 1.476], [-6.262, -10.436, 1.476], [-6.262, -6.262, 1.476], [-2.087, -6.262, 1.476], [-10.436, -12.524, 2.952], [-10.436, -8.349, 2.952], [-6.262, -12.524, 2.952], [-6.262, -8.349, 2.952], [-6.262, -4.174, 2.952], [-2.087, -4.174, 2.952], [-4.174, -4.174, 4.428], [-4.174, 0.0, 4.428], [-8.349, -4.174, 4.428], [0.0, 0.0, 4.428], [-4.174, -8.349, 4.428], [-8.349, -8.349, 4.428], [-4.172, -2.073, 5.893], [-8.355, -10.454, 5.906], [-8.351, -2.087, 5.859], [-4.175, -10.452, 5.911], [-4.172, -6.243, 5.912], [-8.351, -6.259, 5.938], [-2.107, -6.242, 7.431], [-2.066, -2.065, 7.344], [-6.242, -6.239, 7.422], [-6.282, -2.058, 7.334], [-10.425, -10.454, 7.406], [-6.279, -10.462, 7.395], [-6.195, -8.374, 8.842], [-10.517, -8.37, 8.862], [-6.292, -4.084, 8.866], [-2.05, -4.09, 8.882], [-6.343, -0.044, 8.905], [-2.015, -0.044, 8.907], [-4.181, -0.476, 10.227], [-8.346, -8.153, 10.232], [-4.179, -3.996, 10.367], [-8.338, -3.479, 10.369], [-4.195, -9.061, 10.371], [-8.353, -0.204, 10.612], [-8.357, -10.628, 11.373], [-6.183, -6.151, 11.522], [-2.124, -6.154, 11.57], [-9.791, -9.806, 12.963], [-6.902, -9.857, 12.978], [-2.788, -2.493, 12.908], [-5.55, -2.482, 12.928], [-8.344, -2.299, 12.994], [-11.028, -12.46, 12.99], [-5.66, -12.376, 12.989], [-4.154, -4.854, 13.097], [-8.357, -7.47, 13.073], [-4.165, -10.049, 13.053], [-6.898, -4.636, 13.028], [-9.784, -4.58, 13.027], [-2.753, -7.728, 13.037], [-5.605, -7.69, 13.043], [-4.178, -0.028, 13.121], [-4.172, -12.433, 15.109], [-6.907, -2.523, 15.14], [-2.717, -5.04, 15.173], [-1.44, -2.319, 15.136], [-9.781, -7.324, 15.17], [-4.161, -2.428, 15.178], [-5.593, -4.866, 15.17], [-6.935, -7.495, 15.172], [-8.339, -9.933, 15.186], [-8.331, -4.948, 15.174], [-11.093, -10.074, 15.189], [-6.907, -12.552, 15.199], [-5.578, -9.851, 15.196], [-9.776, -12.354, 15.201], [-4.18, -7.416, 15.198], [-0.74, -1.182, 17.305], [-9.095, -11.2, 17.34], [-4.927, -8.698, 17.333], [-9.097, -6.189, 17.34], [-4.923, -3.688, 17.324], [-6.26, -1.184, 17.331], [-6.265, -11.194, 17.335], [-10.428, -8.698, 17.33], [-6.246, -6.184, 17.332], [-2.074, -3.674, 17.326], [-3.417, -1.176, 17.334], [-11.781, -11.201, 17.33], [-7.589, -8.686, 17.332], [-3.402, -6.184, 17.342], [-7.581, -3.668, 17.313], [-8.338, -2.423, 19.478], [-8.34, -12.452, 19.491], [-4.169, -9.943, 19.497], [-8.344, -7.443, 19.498], [-4.172, -4.939, 19.488], [-5.595, -2.511, 19.481], [-5.595, -12.531, 19.484], [-9.772, -10.019, 19.495], [-5.604, -7.517, 19.498], [-9.775, -5.009, 19.483], [-11.083, -12.372, 19.487], [-6.912, -9.864, 19.496], [-2.74, -7.369, 19.493], [-6.917, -4.852, 19.486], [-2.733, -2.346, 19.482], [-9.767, -12.352, 21.665], [-5.595, -9.857, 21.678], [-9.776, -7.366, 21.68], [-5.599, -4.865, 21.664], [-1.423, -2.348, 21.651], [-6.908, -2.512, 21.65], [-6.911, -12.515, 21.663], [-11.083, -10.018, 21.677], [-6.92, -7.524, 21.682], [-2.742, -5.028, 21.664], [-4.165, -2.432, 21.657], [-4.164, -12.44, 21.663], [-8.342, -9.938, 21.681], [-4.171, -7.441, 21.68], [-8.346, -4.944, 21.664], [-0.751, -1.185, 23.81], [-9.1, -11.178, 23.855], [-4.926, -8.685, 23.862], [-9.09, -6.204, 23.84], [-4.922, -3.687, 23.809], [-6.253, -1.175, 23.793], [-6.275, -11.185, 23.826], [-10.428, -8.693, 23.848], [-6.234, -6.196, 23.826], [-2.083, -3.685, 23.792], [-3.412, -1.173, 23.808], [-11.768, -11.178, 23.841], [-7.587, -8.7, 23.865], [-3.411, -6.204, 23.854], [-7.582, -3.673, 23.809]]}}], "notes_on_the_results": {"notes": ["in cell 1 the two interfaces together are rich in the semiconductor's anions, as the search could choose among a face's endings and add atoms; a real contact with fewer to draw on could have another barrier", "the search could add or remove atoms at the chemical potentials given, as if from a reservoir, and the interface energy includes what that gained; had the two crystals been their only source, with pure elements left over, the same cells would give 1.63 J/m², or less if those elements reacted in turn"]}, "run_times": ["structure search with the learned potential PET-MAD (220 atoms): 1,243 s on 16 vCPUs (AMD EPYC).", "r²SCAN relaxation in our DFT code (220 atoms): 890 s on 16 vCPUs (Intel Xeon).", "r²SCAN single point in our DFT code (220 atoms): 329 s on 60 vCPUs (Intel Xeon)."]}